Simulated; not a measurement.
{"formula": "BaHfS3", "space_group": "Pnma", "property": "orbital make-up of the electronic states", "method": {"name": "r²SCAN, with Löwdin's projections of the states", "program": "our DFT code", "known_error": "In our tests on 61 crystals, our DFT code and VASP agreed within 0.05 eV on a centre and 1 point on a share nine times in ten, but another choice of orbitals often changes a share by 10 to 60% of itself, and typically moves a centre by 0.1 eV, or by 0.3 for an early metal's d and 0.7 for a metal's p."}, "notes": ["Our DFT code projects the states on free atoms' orbitals, made orthogonal by Löwdin's method, and our own script averages over energy, so counts and shares are approximate.", "A shell's centre is the mean energy of the middle 80% of its filled states, over all its element's atoms, and its marks are the means around their 10% and 90% points. Its count includes its share of the bonds, so a formally empty shell has one too.", "Energies are from the valence-band top, and states are counted down to −17 eV. A shell may have gaps between its marks, so its centre is a mean and needn't be a level. Weight in a distant band can pull a mark far out, and the centre too.", "The shares of the highest filled and the lowest empty state are means over any states that are degenerate with them. Those within 0.3 eV can differ, since a flatter band nearby can outweigh that state.", "The rest of the states lies in shells that aren't named, such as most elements' outer s, or in no orbital, as between the atoms. Most metals' empty p shells aren't projected on, so their neighbours' counts and shares take in part of that weight.", "The empty d shell of Ba is projected on for the shares, and not for the counts.", "The d shell of Ba is wide enough to take in part of the neighbours' states, so its weight in the filled states can be too high.", "These states are calculated without spin–orbit coupling, which would split Ba 5p and Hf 5d.", "The remaining notes are on the crystal's structure and ground state.", "A crystal with this formula and space group has been made, but this one began from another, predicted structure, and needn't have the same arrangement of atoms.", "The gap in r²SCAN is typically 20 to 30% too narrow, by our tests."], "values": {"filled_shells": {"Ba 5p": {"electrons_per_atom": 6.0, "centre_eV": -12.33, "lower_mark_eV": -13.2, "upper_mark_eV": -11.2}, "Hf 5d": {"electrons_per_atom": 2.6, "centre_eV": null, "lower_mark_eV": null, "upper_mark_eV": -1.6}, "S 3p": {"electrons_per_atom": 4.9, "centre_eV": -2.24, "lower_mark_eV": -3.9, "upper_mark_eV": -0.9}}, "shares_within_0.3_eV_of_the_valence_band_top_percent": {"S 3p": 94, "Hf 5d": 3, "Ba 5d": 1, "the rest": 2}, "shares_within_0.3_eV_of_the_conduction_band_bottom_percent": {"Hf 5d": 61, "Ba 5d": 22, "S 3p": 8, "the rest": 9}, "shares_of_the_highest_filled_state_percent": {"S 3p": 95, "Hf 5d": 2, "Ba 5d": 1, "the rest": 2}, "shares_of_the_lowest_empty_state_percent": {"Hf 5d": 57, "Ba 5d": 29, "S 3p": 6, "the rest": 8}}, "structure": {"cell": {"a": 8.785, "b": 3.864, "c": 14.423}, "sites": [["Ba", "4c", 0.0638, 0.25, 0.1751], ["Hf", "4c", 0.3364, 0.25, 0.9418], ["S", "4c", 0.2185, 0.25, 0.7897], ["S", "4c", 0.3269, 0.25, 0.5049], ["S", "4c", 0.4793, 0.25, 0.1022]], "relaxed_in": "r²SCAN", "starting_structure": "a calculated one from the Materials Project"}, "ground_state": {"method": "r²SCAN", "program": "our DFT code", "energy_above_hull_meV_per_atom": 0, "magnetic_order": "none"}, "notes_on_the_results": {"notes": ["Part of Hf 5d lies far down, among the s bands, which pull its lower mark down to −11.7 eV, and can pull its centre too, which comes out at −3.78 eV, so neither is given as a value.", "The highest energy at which Ba 5p holds most of the states is −12.04 eV, with no empty range between that and the next filled states."]}, "run_times": {"this_property": ["Our DFT code, r²SCAN single point with density of states, 2 runs (20 atoms, 63 k-points, 392-point k-mesh for the density of states): 53 to 64 s each on 16 vCPUs (AMD EPYC).", "Of these, the runs added for the analysis of the shells (methods run: r²SCAN) used 14 vCPU-minutes.", "Of these, the runs added for the analysis of the band edges (methods run: r²SCAN) used 17 vCPU-minutes.", "A calculation may also rest on runs that weren't added for it."]}}